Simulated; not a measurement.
{"formula": "ZnScCrS4", "space_group": "Imma", "property": "lattice thermal conductivity", "of": {"temperature_K": 600}, "method": {"name": "the phonons' Boltzmann equation with three-phonon, four-phonon and isotope scattering but none by spins, and wave-like tunnelling between branches, on forces from r²SCAN", "program": "The DFT code, phono3py 4.13 and FourPhonon 1.3, with our own scripts for the force constants", "known_error": "In our test of r²SCAN near 300 K on 44 crystals that are bonded in three dimensions, it lay typically 13% above single crystals' measured values and 50% above polycrystals', and one in ten was off by a factor of 2. None of those was a metal or a magnet, or held hydrogen."}, "notes": ["The crystal is taken as perfectly ordered, and any mixing of its elements on one kind of site, as in a solid solution, would usually lower the conductivity, and greatly if their masses differ widely.", "The conductivity is a mean over directions, for the perfect lattice as it is at 0 K, whether or not that survives to this temperature.", "The force constants were fitted to the forces in 50 randomly displaced supercells, with Born charges found by perturbation theory with PBEsol+U, on the crystal as relaxed in that, with a U of 2.8 eV on Cr.", "The forces are those of the antiferromagnetic state that was calculated, at 0 K. Heat that the spins carry is left out, and so is their scattering of phonons. That scattering would lower the lattice's part, above all where the spins are disordered. In our test at 300 K, MnF₂, MnO and MnTe, and NiO and Fe₂O₃ with a U, came out at 0.7 to 1.4 times their measured conductivities, but Cr₂O₃ at 3.4 times.", "The strongest bonds set the cubic forces' share, which says little of a loosely held atom.", "The carriers' medians are weighted by the heat that each mode carries, and that of the free path needn't be the product of the other two. These medians follow whichever modes still carry the heat, so more scattering can raise them.", "Branches are counted from the lowest at each wavevector.", "The phonons' mesh has 630 wavevectors, and a listed mode's share of the heat is that of all its equivalent wavevectors together. The modes nearest Γ also stand for the longer waves that the mesh misses, so their shares, and those of the lowest frequencies, depend on the mesh.", "Tunnelling between branches is in the conductivity, and is left out of the shares of the heat and of the medians.", "An element's sites are numbered in the order in which the structure lists them.", "The heat capacity and the diffusivity too are the vibrations' alone.", "Wavevectors q are in the reciprocal axes of the conventional cell.", "The remaining notes are on the crystal's structure and ground state.", "r²SCAN can choose the wrong magnetic order, or give one to a crystal that really has none."], "caution": "The crystal's structure or ground state is in some doubt; see the notes after the results.", "values": {"conductivity_W_per_m_K": 5.4, "conductivity_by_axis_W_per_m_K": {"a": 5.2, "b": 5.4, "c": 5.4}, "isotopically_pure_conductivity_W_per_m_K": 5.4, "conductivity_in_100_nm_grains_W_per_m_K": 3.0, "conductivity_by_axis_within_one_100_nm_grain_W_per_m_K": {"a": 3.0, "b": 3.2, "c": 2.9}, "frequency_below_which_heat_is_carried_in_100_nm_grains_cm-1": {"50%": 67, "90%": 178}, "percent_of_heat_by_the_lowest_three_branches_in_100_nm_grains": 73, "lattice_thermal_diffusivity_mm2_per_s": 2.6, "isochoric_heat_capacity_MJ_per_m3_K": 2.09, "heat_carriers": {"median_free_path_nm": 81, "median_speed_km_per_s": 3.2, "median_lifetime_ps": 18, "percent_of_heat_capacity_that_carries_half_the_heat": 0.37}, "frequency_below_which_heat_is_carried_cm-1": {"50%": 48, "90%": 140}, "percent_of_heat_by_frequency_cm-1": {"0 to 20": 6, "20 to 40": 32, "40 to 60": 25, "60 to 80": 16, "80 to 100": 7, "100 to 120": 2, "120 to 140": 3, "140 to 160": 3, "160 to 180": 2, "180 to 200": 1, "over 200": 4}, "percent_of_heat_by_branch": {"1": 27, "2": 36, "3": 22, "4": 1, "5": 0, "6": 0, "7 to 42": 13}, "modes_that_carry_the_most_heat": [{"branch": 2, "at": "q = (1/9, 0, 0)", "equivalent_wavevectors": 2, "frequency_cm-1": 18, "speed_km_per_s": 3.5, "lifetime_ps": 220, "percent_of_heat": 3.7}, {"branch": 1, "at": "q = (0, 0, 1/5)", "equivalent_wavevectors": 2, "frequency_cm-1": 22, "speed_km_per_s": 3.3, "lifetime_ps": 160, "percent_of_heat": 3.6}, {"branch": 2, "at": "q = (0, 1/7, 0)", "equivalent_wavevectors": 2, "frequency_cm-1": 24, "speed_km_per_s": 3.6, "lifetime_ps": 120, "percent_of_heat": 3.0}, {"branch": 2, "at": "q = (0, 0, 1/5)", "equivalent_wavevectors": 2, "frequency_cm-1": 24, "speed_km_per_s": 3.5, "lifetime_ps": 120, "percent_of_heat": 3.0}, {"branch": 3, "at": "q = (0, 1/7, 0)", "equivalent_wavevectors": 2, "frequency_cm-1": 42, "speed_km_per_s": 6.3, "lifetime_ps": 35, "percent_of_heat": 2.8}, {"branch": 1, "at": "q = (1/9, 1/7, 0)", "equivalent_wavevectors": 4, "frequency_cm-1": 29, "speed_km_per_s": 3.4, "lifetime_ps": 77, "percent_of_heat": 2.8}, {"branch": 2, "at": "q = (1/9, 1/7, 1/5)", "equivalent_wavevectors": 8, "frequency_cm-1": 38, "speed_km_per_s": 3.5, "lifetime_ps": 40, "percent_of_heat": 2.7}, {"branch": 3, "at": "q = (1/9, 0, 0)", "equivalent_wavevectors": 2, "frequency_cm-1": 32, "speed_km_per_s": 6.2, "lifetime_ps": 51, "percent_of_heat": 2.7}], "heat_capacity_weighted_anharmonic_linewidth_percent_of_frequency": 2.7, "cubic_forces_at_classical_thermal_displacements_percent_of_harmonic": 25, "four_phonon_percent_of_heat_carrying_phonons_scattering": 11, "tunnelling_percent_of_conductivity": 6}, "structure": {"cell": {"a": 7.238, "b": 7.263, "c": 10.244}, "sites": [["Zn", "4e", 0, 0.25, 0.6281], ["Sc", "4c", 0.25, 0.25, 0.25], ["Cr", "4a", 0, 0, 0], ["S", "8h", 0, 0.0058, 0.237], ["S", "8i", 0.2279, 0.25, 0.9999]], "relaxed_in": "r²SCAN", "starting_structure": "a calculated one from the Alexandria database"}, "ground_state": {"method": "r²SCAN", "program": "dft", "energy_above_hull_meV_per_atom": 30, "magnetic_order": "antiferromagnetic"}, "notes_on_the_results": {"notes": ["The conductivity would be 12% higher without four-phonon scattering, and unchanged in the relaxation-time approximation.", "Our own correction for the longest sound waves, which phono3py's mesh samples poorly, gives 16% of the conductivity.", "The grains' walls are taken to scatter every phonon. The conductivity in grains includes 0.34 W/(m K) of tunnelling, which was calculated again with the walls' scattering added to the modes' widths. The values by axis within one grain include tunnelling.", "Tunnelling isn't calculated again for the mean values without four-phonon scattering and with one isotope of each element, but is held at 0.34 W/(m K).", "By the fitted force constants, the lowest optical mode at Γ is 96 cm⁻¹, with 45% of its kinetic energy on Zn, 30% on Sc and 25% on S (16% on S1); and the lowest mode of the waves that double the cell, at q = (0, 1/2, 1/2), is 67 cm⁻¹, moving the atoms mostly along a, with 45% of its kinetic energy on S (35% on S1), 33% on Sc and 16% on Zn. A mode can be low because its atoms are heavy, so these shares needn't show which atom is held most loosely.", "A separate calculation of its harmonic spectrum, by frozen waves, found no imaginary mode at its own wavevectors.", "The remaining notes are on the crystal's structure and ground state.", "Without a U, the gap in r²SCAN of a compound with moments on an open d shell can be several times too narrow."]}, "run_times": {"this_property": ["Drawing of randomly displaced supercells: 3 s on 4 vCPUs (AMD EPYC).", "r²SCAN single point, 54 runs (spin-polarised): from 24 s (84 atoms, 4 k-points) to 3.6 min (140 atoms, 12 k-points) on 16 vCPUs (AMD EPYC), summing to 62 min.", "PBEsol+U single point (28 atoms, 24 k-points, spin-polarised): 28 s on 4 vCPUs (AMD EPYC).", "PBEsol+U single point, 2 runs (28 atoms, spin-polarised): 15 s (72 k-points) and 29 s (128 k-points) on 16 vCPUs (AMD EPYC).", "PBEsol+U relaxation, 2 runs (28 atoms, spin-polarised): 15 s (36 k-points, 2 steps) and 17 s (24 k-points, 5 steps) on 16 vCPUs (AMD EPYC).", "PBEsol+U single point with band energies, 3 runs (28 atoms, 72 k-points, spin-polarised): from 21 s (bands at 6 k-points) to 42 s (bands at 70 k-points) on 16 vCPUs (AMD EPYC), summing to 85 s.", "PBEsol+U DFPT permittivity and Born charges with their ground state (28 atoms, 54 k-points, further k-points of its own for the field's response, spin-polarised): 2.8 min on 16 vCPUs (AMD EPYC).", "phono3py and FourPhonon, phonon Boltzmann transport with three-phonon scattering and randomly sampled four-phonon processes, after a fit of force constants to given forces (14 atoms, 630 three-phonon q-points): 4.3 min on 16 vCPUs (AMD EPYC).", "Together these used 19 vCPU-hours."]}}